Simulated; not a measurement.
{"formula": "Ba2Pd6SnGe", "space_group": "C2/m", "property": "plasma frequency and Fermi velocity", "method": {"name": "r²SCAN", "program": "The DFT code and BoltzTraP2 26.3.1", "known_error": "In our tests on 28 metals, its plasma frequencies missed the measured ones by 13% in the median and were mostly too high, most of all in the magnets Fe and FeSn, at 1.7 and 2.6 times the measured."}, "notes": ["BoltzTraP2 interpolated the bands from 690 irreducible k-points. The sums over the Fermi surface are at 300 K, without spin–orbit coupling. The plasma frequency is Drude's, unscreened. All electrons are taken to have one mean free path λ, which isn't calculated. Correlations that make electrons heavier are left out."], "structure": {"cell": {"a": 12.344, "b": 5.759, "c": 8.411, "beta": 129.86}, "sites": [["Ba", "4i", 0.2475, 0, 0.7953], ["Pd", "4i", 0.2529, 0, 0.379], ["Pd", "8j", 0.0308, 0.2513, 0.2907], ["Sn", "2a", 0, 0, 0], ["Ge", "2d", 0, 0.5, 0.5]], "relaxed_in": "r²SCAN", "starting_structure": "a calculated one from the Alexandria database"}, "values": {"plasma_frequency_eV": 3.34, "rms_fermi_velocity_1e5_m_per_s": 4.8, "resistivity_times_mean_free_path_1e-16_ohm_m2": 22.8, "lowest_plasma_frequency_eV": 3.32, "highest_plasma_frequency_eV": 3.37, "resistivity_times_mean_free_path_along_best_axis_1e-16_ohm_m2": 20.7, "resistivity_times_mean_free_path_along_worst_axis_1e-16_ohm_m2": 24.6}, "ground_state": {"method": "r²SCAN", "program": "dft", "energy_above_hull_meV_per_atom": 31, "magnetic_order": "none"}, "notes_on_the_results": {"notes": ["The plasma frequency is 3.37 eV at 5° from the normal to the ab plane and 3.32 across that direction, with a root mean square of 3.34. On their own k-mesh, these sums have 0.42 states per eV and atom at the Fermi level.", "The resistivity times λ is 20.7 × 10⁻¹⁶ Ω m² at 4° from the normal to the bc plane, 23.5 at 4° from c and 24.6 along b, with a harmonic mean of 22.8."]}, "run_times": {"this_property": ["r²SCAN single point with band energies, 5 runs (10 atoms, 200 k-points): from 14 s (bands at 95 k-points) to 35 s (bands at 690 k-points) on 16 vCPUs (AMD EPYC), summing to 2.1 min.", "BoltzTraP2, band interpolation and Boltzmann transport, 3 runs (10 atoms, 4 bands): from 4 s (95 irreducible k-points) to 5 s (690 irreducible k-points) on 4 vCPUs (AMD EPYC), summing to 13 s.", "Together these used 35 vCPU-minutes."]}}